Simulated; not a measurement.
{"formula": "ScPd2Al", "space_group": "P4/mmm", "property": "optical response and colour of a metal", "method": {"name": "r²SCAN", "program": "dft", "known_error": "In our tests on 21 metals, its reflectance near 633 nm missed the measured one by 4 percentage points in the median, but by 19 to 28 in copper, TiN and AuAl₂, and in an earlier test by 38 in VN."}, "notes": ["The spectrum is that of independent particles, without local fields or spin–orbit coupling. The free electrons' damping isn't calculated, but taken as 0.1 eV. The transitions between bands are smeared by 0.1 eV, and their lifetimes, which would smooth peaks and dips, are left out.", "A reflectance is a flat surface's at normal incidence, and the colour is that of its mirror reflection in daylight. They and ε are means over polarisations. The film is free-standing and has that mean ε, and the sunlight is AM1.5G. The sphere is far smaller than the wavelength, and a value for a range is a mean over photon energy. The dip is the lowest clear local minimum from 390 to 750 nm, and its place is only rough.", "The lowest plasmon is taken as the first energy at which ε₁ rises through zero with an ε₂ under 2, or under 5 if that zero is sharp. The strongest peak of energy loss can lie far higher. Over 8 eV ε₁ often grazes zero, so the plasmon can be many eV wide, and another zero could have counted. Its energy hasn't been tested against measurement."], "values": {"unscreened_plasma_energy_of_free_electrons_eV": 6.04, "least_unscreened_plasma_energy_over_polarisations_eV": 5.91, "polarisation_of_plasmon_and_onset": "none, as they are those of the mean ε", "lowest_plasmon_eV": 13.32, "interband_onset_eV": null, "reflectance_percent": {"450 nm": 34, "550 nm": 42, "633 nm": 59, "650 nm": 62}, "permittivity_at_633_nm": {"ε1": -5.8, "ε2": 6.9}, "dip_in_reflectance": {"wavelength_nm": 390, "reflectance_percent": 33}, "interband_ε2": {"0.5 eV": 26, "0.75 eV": 26, "1 eV": 25, "1.25 eV": 22, "1.5 eV": 13, "2 eV": 6.3, "3 eV": 8.3, "5 eV": 8.4}, "plasmonic_quality_−ε1/ε2_at_633_nm": 0.84, "colour_CIELAB": {"L*": 73, "a*": 8, "b*": 12, "C*": 14}, "sunlight_absorbed_by_an_opaque_piece_percent": 38, "daylight_through_a_10_nm_film_percent": 52, "width_of_hyperbolic_range_eV": 0.0, "absorption_of_a_small_sphere_in_water_um2_per_um3": {"400 to 700 nm": 27, "700 to 1350 nm": 5.7}, "mean_interband_ε2_from_800_to_2500_nm": 22}, "structure": {"cell": {"a": 3.179, "c": 6.352}, "sites": [["Sc", "1a", 0, 0, 0], ["Pd", "2h", 0.5, 0.5, 0.2721], ["Al", "1b", 0, 0, 0.5]], "relaxed_in": "r²SCAN", "starting_structure": "a calculated one from the Alexandria database"}, "ground_state": {"method": "r²SCAN", "program": "dft", "energy_above_hull_meV_per_atom": 77, "magnetic_order": "none"}, "notes_on_the_results": {"notes": ["The free electrons' plasma energy is 6.04 eV (5.9 across c and 6.3 along c). The mean ε₁ first rises through zero at 2.32 eV, but with an ε₂ of 6.6 that is too damped to count as a plasmon. The lowest zero that is sharp, or has little loss, is the plasmon at 13.32 eV.", "Up to 8 eV, the mean ε₂ of the transitions between bands has a local peak of 11 at 4.3 eV. It is already over 1 at 0.3 eV, the lowest energy that is looked at, so no onset is given. A clear window, in which it stays under 1 just above the plasmon, is looked for only where the plasmon lies under 5 eV.", "At 633 nm, by axis, ε is −3.7 + 7.4i across c and −10 + 5.9i along c. Depending on the polarisation, it reflects 51% across c and 75% along c, a contrast of 25 points by the unrounded values.", "Between 0.5 and 5 eV, a small sphere of it in water absorbs with its most prominent peak at 2.46 eV, where its cross-section for each volume is 32 μm² per μm³ and ε is −2.8 + 4.3i for the polarisation that absorbs most. By 5 eV that cross-section has risen further, to 55. The sphere's plasmon needs ε₁ near −3.5 and a small ε₂.", "From 4.34 eV to 5.26 eV, ε₁ is negative for one polarisation and positive for another, and that is the widest of several such stretches. But to count as hyperbolic it has to be larger in size than ε₂ in both, and no such range is 0.05 eV wide. Within that stretch it comes nearest at 4.88 eV, where ε is −2.1 + 8.5i across c and 3.0 + 7.8i along c.", "The remaining notes are on the crystal's structure and ground state.", "The crystal lies 77 meV per atom above another structure of this formula, one from the Materials Project in space group Fm-3m."]}, "run_times": {"this_property": ["r²SCAN single point with independent-particle optics (4 atoms, 968 k-points, 484-point k-mesh for the optics, 62 bands, k·p interpolation between the k-points): 33 s on 4 vCPUs (Intel Xeon)."]}}